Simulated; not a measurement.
{"formula": "AgBeCl3", "space_group": "P2_1/c", "property": "electric field gradients and quadrupole couplings", "method": {"name": "r²SCAN+rVV10", "program": "dft", "known_error": "In our tests on 74 crystals, 83 quadrupole couplings of various elements lay typically 10% from the measured ones, and within 25% four times in five, though small ones can be far off."}, "notes": ["The gradients are for atoms at rest. Vzz is the tensor's principal value of largest size. A coupling is the size of eQVzz/h, for the isotope's tabulated quadrupole moment Q (Stone, IAEA, INDC(NDS)-0833, 2021). A site's number counts its element's sites in the structure's order.", "The remaining notes are on the crystal's structure and ground state.", "r²SCAN+rVV10 puts Cu's and Ag's filled d levels too high, so such a compound's gap is typically 1 to 2 eV too narrow, and can close."], "caution": "Some of these results are doubtful; see the notes after them.", "structure": {"cell": {"a": 6.329, "b": 6.771, "c": 11.264, "beta": 113.25}, "sites": [["Ag", "4e", 0.2101, 0.1153, 0.2456], ["Be", "4e", 0.3743, 0.6001, 0.3889], ["Cl", "4e", 0.1533, 0.6877, 0.8834], ["Cl", "4e", 0.2951, 0.1492, 0.9743], ["Cl", "4e", 0.3756, 0.5377, 0.2186]], "relaxed_in": "r²SCAN+rVV10", "starting_structure": "a calculated one from the Alexandria database"}, "values": {"sites": {"Ag": {"Vzz_1e21_V_per_m2": 8.47, "asymmetry": 0.95}, "Be": {"Vzz_1e21_V_per_m2": -0.28, "asymmetry": 0.9, "isotope": "9Be", "quadrupole_coupling_size_MHz": 0.363, "highest_NQR_line_MHz": 0.205}, "Cl1": {"Vzz_1e21_V_per_m2": -7.26, "asymmetry": 0.43, "Vzz_axis": "at 77° to its shortest bond (to Be)", "isotope": "35Cl", "quadrupole_coupling_size_MHz": 14.3, "highest_NQR_line_MHz": 7.39}, "Cl2": {"Vzz_1e21_V_per_m2": -7.84, "asymmetry": 0.21, "Vzz_axis": "at 85° to its shortest bond (to Be)", "isotope": "35Cl", "quadrupole_coupling_size_MHz": 15.5, "highest_NQR_line_MHz": 7.8}, "Cl3": {"Vzz_1e21_V_per_m2": -8.12, "asymmetry": 0.9, "Vzz_axis": "at 89° to its shortest bond (to Be)", "isotope": "35Cl", "quadrupole_coupling_size_MHz": 16.1, "highest_NQR_line_MHz": 9.04}}}, "ground_state": {"method": "r²SCAN+rVV10", "program": "dft", "energy_above_hull_meV_per_atom": 38, "magnetic_order": "none"}, "notes_on_the_results": {"notes": ["By Löwdin's projections, Cl1's p orbital along the axis of Vzz holds 1.89 electrons, and the two across it 1.77 each on average; Cl2's p orbital along the axis of Vzz holds 1.89 electrons, and the two across it 1.73 each on average; Cl3's p orbital along the axis of Vzz holds 1.90 electrons, and the two across it 1.77 each on average. These counts move charge from anions to cations, so they compare only between sites with like neighbours, and to about 0.03 electron. In our tests an imbalance of under 0.2 electron followed the gradient poorly.", "Where the asymmetry is near 1, Vzz's sign and axis say little."]}, "run_times": {"this_property": ["r²SCAN+rVV10 single point with electric field gradients (20 atoms, 90 k-points): 6 s on 16 vCPUs (AMD EPYC).", "r²SCAN+rVV10 single point (20 atoms, 90 k-points): 18 s on 16 vCPUs (Intel Xeon).", "Together these used 6.4 vCPU-minutes."]}}